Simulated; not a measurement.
{"formula": "Cs2ReI2Br4", "space_group": "I4/mmm", "property": "refractive index and optical absorption", "method": {"name": "r²SCAN+rVV10 by independent particles, moved to HSE06's gap, without excitons, local fields, phonons or spin–orbit coupling", "program": "dft", "known_error": "We have no test on magnets, and in our tests on 54 other crystals with direct gaps over 1.2 eV, it missed the refractive index measured below the gap by 3% on average."}, "notes": ["In a magnet one shift for all transitions is crude, and those within an ion's own shell, which colour many such crystals, are missing. If p, d or f levels of Re and I form a band edge, spin–orbit coupling mixes them, which can brighten a weak or forbidden transition, though not one that parity forbids.", "Spin–orbit coupling, which is left out, may change the gap and this spectrum.", "The onsets share the error of HSE06's gap. In our one test on a magnet of a 4d or 5d metal HSE06's gap was about 2 eV wider than the measured one, and in 44 magnetic insulators of 3d metals it missed by 0.7 eV on average.", "The remaining notes are on the crystal's structure and ground state.", "Without a U, the gap in r²SCAN+rVV10 of a compound with moments on an open d shell can be several times too narrow.", "With spin–orbit coupling a gap in r²SCAN+rVV10 is usually too narrow, so it needn't be nearer the real one than the gap without.", "The magnetic orders were compared without spin–orbit coupling, which is strong on Re, and can change which is lowest.", "r²SCAN+rVV10 can choose the wrong magnetic order, or give one to a crystal that really has none."], "structure": {"cell": {"a": 7.832, "c": 10.594}, "sites": [["Cs", "4d", 0, 0.5, 0.25], ["Re", "2a", 0, 0, 0], ["I", "4e", 0, 0, 0.2579], ["Br", "8h", 0.228, 0.228, 0]], "relaxed_in": "r²SCAN+rVV10", "starting_structure": "a calculated one, made by putting other elements into a structure from the Materials Project or the Crystallography Open Database and relaxing it with the learned potential PET-OMat"}, "values": {"refractive_index_at_long_wavelengths": 2.06, "electronic_permittivity": 4.25, "refractive_index_at_589_nm": 2.2, "refractive_index_at_589_nm_by_polarisation": {"across c": 2.14, "along c": 2.31}, "birefringence_at_long_wavelengths": 0.113, "birefringence_at_589_nm": 0.175, "abbe_number": null, "onset_of_direct_absorption_at_1_per_μm_eV": 2.8, "onset_above_band_gap_eV": 0.13, "onset_of_direct_absorption_at_10_per_μm_eV": 2.83, "direct_absorption_at_589_nm_per_μm": 0, "efficiency_of_an_ideal_solar_cell_0.5_μm_thick_by_direct_absorption_percent": 6.8}, "ground_state": {"method": "r²SCAN+rVV10", "program": "dft", "energy_above_hull_meV_per_atom": 8, "magnetic_order": "antiferromagnetic"}, "notes_on_the_results": {"notes": ["Every transition is moved up by 0.85 eV, which makes the least direct gap 2.68 eV, as in HSE06. That is also its band gap, to within 0.02 eV.", "The transition across r²SCAN+rVV10's least direct gap is forbidden or nearly so: its Kane energy 2|p|²/m is under 0.01 eV. The first transition at that point whose mean Kane energy is 1 eV or more lies 1.41 eV higher.", "Up to 10 eV, the mean ε₂, smoothed by 0.1 eV, has 5 peaks, of which the lowest in energy and the most prominent are 2.3 at 2.9 eV, 2.7 at 3.4 eV, 4.0 at 4.5 eV and 4.5 at 8.6 eV.", "The mean index rises by 0.1840 from 656 to 486 nm, for an Abbe number of 6.5, which doesn't count, since the crystal absorbs at or near those wavelengths.", "Sunlight (AM1.5G) offers 4.3 mA/cm² above the band gap of 2.67 eV, of which a film 500 nm thick on a mirror, with no reflection at its front, absorbs 3.1. With only the radiative loss of a perfect absorber with that gap, a film's efficiency would be 6.8%."]}, "run_times": {"this_property": ["HSE06 single point with band energies (18 atoms, 18 k-points, bands at 6 k-points, spin-polarised): 23 s on 32 vCPUs (AMD EPYC).", "r²SCAN+rVV10 single point with independent-particle optics (18 atoms, 64 k-points, 215 bands, k·p interpolation between the k-points, spin-polarised): 88 s on 16 vCPUs (Intel Xeon).", "r²SCAN+rVV10 single point with independent-particle optics (18 atoms, 64 k-points, 1 k-point for the optics, 47 empty bands, spin-polarised): 36 s on 16 vCPUs (Intel Xeon).", "Together these used 45 vCPU-minutes."]}}